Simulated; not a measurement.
{"material": "amorphous Ta₂O₅", "defect": "Co in place of Ta", "method": "These results are calculated by density functional theory, in the hybrid HSE06 unless a key names another functional. The film is modelled by 6 periodic cells, with no surface, which were chosen from 8 for a low energy and a wide gap. First the learned potential PET-MAD-S 1.6 quenched them from the melt at about 70 K/ps, with springs to keep hot anions from pairing. r²SCAN then aged each by keeping whichever of over 100 local disturbances lowered it, and r²SCAN+rVV10 relaxed it to zero stress. Plain r²SCAN then relaxed its atoms once more. Each site is a random Ta atom of a cell. The film only relaxes about the defect, and isn't melted or annealed with it, so an impurity that was there during growth may be bonded otherwise. Our plane-wave PAW DFT code relaxed each charge at fixed volume and spin, first in r²SCAN (500 eV) from distorted starts and from the neighbouring charges' structures, and then in HSE06 (450 eV) from the best of those, at Γ. Spin–orbit coupling and zero-point motion are left out. Charged cells have Kumagai and Oba's correction, and vertical levels that of Gake et al., both in our own code, with the film's dielectric constants from perturbation theory in r²SCAN, at Γ in one to three of its cells.", "known_error": "In our tests, mostly on vacancies, H and main-group guests in oxides and nitrides, a site's thermodynamic level in HSE06 moved by 0.05 eV in VASP at the same structures (root mean square), by 0.2 in a cell four times as large, and by 0.2 with 60% more starts, which moved a mean of six sites by 0.1. Most hardly moved, and a few by 1 eV or more. Those starts moved HSE06's vertical levels by 0.4 eV, and formation energies in both HSE06 and r²SCAN by 0.2, apart from two sites in Si₃N₄. Where we compared them, HSE06's gaps of such cells lay from about 1.5 eV under measured ones (SiO₂ and AlN) to about 1 over (Nb₂O₅), so whether a level near an edge is in a real film's gap isn't settled.", "check_against_measurements": "In HSE06, eleven vertical levels in amorphous oxides were 0.9 eV from measured absorption, photoemission and detrapping energies (root mean square), which misses our bar of 0.6, though an absorption also has the attraction that these leave out. The error in a change was 1.2 eV, against 2.1 for predicting none. HSE06's thermodynamic levels in two silicate glasses failed against redox potentials in melts: under 80% of pairs were in order, and changes were worse than predicting none. A melt compensates each charge and these cells don't, and the errors follow the defect's charge, by about 1 eV for each unit.", "definitions": "A level is the Fermi level at which two relaxed charges are equal in energy, whatever barrier lies between them. A vertical level keeps the atoms of its first charge, and has no attraction between electron and hole. Each method's edges are its own highest filled and lowest empty levels of the same cell with nothing added. They can be tail states, and they and the film's own traps can lie on the miscoordinated atoms that a fast quench leaves. U is the level at which a charge gains an electron less that at which it loses one. It is given only at sites where every carrier is on or beside the defect, and the spin on the Co changes in both steps with no bond between anions made or broken, so its mean needn't be the difference of the mean levels. A carrier counts as spread if under about half of it lies in a sphere of 15 atoms' volume. So small a cell can't hold a shallow, hydrogen-like state. A state with no unpaired electron is spin-restricted. Each method has its own state of each charge, which is the lowest that it found, except that one with a spread carrier has to be 0.7 eV lower to count, and one with a carrier trapped elsewhere 0.5 eV. Charges that weren't tried can be lower, as the film itself can trap further carriers. A bond is any contact within 0.45 Å of the covalent radii's sum that no third atom bridges at over 80°. Formation energies have the Fermi level at the method's own valence edge, and exchange atoms with fcc Co and bcc Ta. They leave out what the glass itself gained, where undoing the defect shows a gain. If the Co held all the change, its formal valence would be the charge plus 5. An atom's spin or share is that in its Voronoi cell.", "charges_tried": ["0", "−1", "−2", "−3", "−4"], "site": "4 of 6", "place_angstrom": [10.33, 2.7, 5.2], "bonds_of_the_Ta_that_was_there_in_r2scan": "O at 1.84, O at 1.89, O at 1.89, O at 1.91, O at 2.12 Å", "the_host_cells_atoms_by_number_of_bonds_in_r2scan": {"O": {"2": 60, "3": 15}, "Ta": {"4": 1, "5": 14, "6": 14, "7": 1}}, "structure_before_relaxing_made_from_the_r2scan_host": {"lattice_angstrom": [[11.385, -0.149, 0.019], [-0.15, 11.592, -0.033], [0.018, -0.032, 11.585]], "positions_angstrom": {"O1": [10.08, 2.67, 7.03], "O2": [6.6, 0.81, 3.03], "O3": [1.36, 6.99, 7.25], "O4": [3.78, 0.42, 7.86], "O5": [0.48, 7.33, 9.8], "O6": [8.26, 4.22, 11.68], "O7": [0.49, 2.14, 9.58], "O8": [6.89, 9.37, 9.47], "O9": [7.6, 3.61, 7.08], "O10": [2.51, 10.36, 0.51], "O11": [4.69, 9.65, 7.81], "O12": [7.02, 8.35, 1.96], "O13": [11.04, 9.82, 5.12], "O14": [7.84, -1.3, 3.63], "O15": [6.18, 9.3, 5.57], "O16": [6.3, 3.47, 1.63], "O17": [4.39, 12.11, 4.33], "O18": [3.3, 6.65, 11.03], "O19": [7.62, 5.57, 5.23], "O20": [2.9, 8.93, 9.8], "O21": [3.16, 3.26, 3.51], "O22": [10.96, 4.2, 2.57], "O23": [5.86, 11.61, 6.14], "O24": [5.0, 9.76, 3.15], "O25": [5.49, 5.91, 6.39], "O26": [0.71, 3.21, 4.6], "O27": [2.99, 5.38, 8.45], "O28": [10.39, 6.23, 0.28], "O29": [1.05, 8.03, 0.74], "O30": [7.23, 1.32, 10.94], "O31": [9.91, 0.61, 10.91], "O32": [1.83, 5.92, 3.08], "O33": [3.13, 7.97, 2.15], "O34": [2.7, 1.44, 5.53], "O35": [10.83, 11.57, 8.2], "O36": [8.93, 3.02, 9.53], "O37": [5.44, 6.15, 1.56], "O38": [9.92, 4.56, 5.12], "O39": [10.57, 9.06, 7.38], "O40": [4.81, 8.71, 12.05], "O41": [4.74, -0.13, -0.85], "O42": [8.76, 2.34, 4.22], "O43": [1.4, 4.73, 10.34], "O44": [5.26, 4.44, 10.68], "O45": [5.44, 7.28, 4.06], "O46": [7.19, 8.03, 7.38], "O47": [10.53, 6.99, 5.65], "O48": [8.61, 5.39, 2.57], "O49": [8.7, 2.24, 1.59], "O50": [7.46, 10.57, 0.38], "O51": [10.63, 3.26, 0.09], "O52": [1.69, 3.47, 1.33], "O53": [5.51, 6.9, 9.08], "O54": [4.97, 2.94, 6.67], "O55": [10.93, 4.89, 8.23], "O56": [8.29, 5.77, 8.56], "O57": [1.56, 8.15, 4.63], "O58": [6.59, 11.63, 8.61], "O59": [1.82, 9.71, 7.11], "O60": [1.99, 11.42, 9.68], "O61": [3.05, 2.33, 10.8], "O62": [9.18, 7.98, 10.01], "O63": [1.12, 0.97, 0.16], "O64": [9.67, 8.7, 1.1], "O65": [7.14, 6.5, 11.04], "O66": [0.72, 9.73, 2.76], "O67": [3.63, 1.03, 1.75], "O68": [6.24, 3.42, 4.28], "O69": [1.26, 0.86, 3.19], "O70": [10.63, 0.6, 5.22], "O71": [8.32, 10.63, 6.8], "O72": [10.82, 6.96, 3.08], "O73": [11.19, 9.85, 10.6], "O74": [8.25, 7.74, 4.51], "O75": [9.77, 11.05, 2.4], "Ta76": [10.14, 10.75, 6.67], "Ta77": [4.39, 1.2, 6.33], "Ta78": [9.17, 4.08, 8.09], "Ta79": [6.02, 10.81, 4.24], "Ta80": [3.07, 0.58, 0.01], "Ta81": [1.41, 4.15, 3.03], "Ta82": [7.3, 2.46, 2.95], "Ta83": [11.18, 10.98, 3.55], "Ta84": [1.27, 3.03, 11.06], "Ta85": [6.26, 4.25, 5.96], "Ta86": [4.24, 5.78, 9.75], "Ta87": [8.92, 2.14, 11.29], "Ta88": [6.42, 4.98, 0.48], "Ta89": [9.8, 4.78, 1.17], "Ta90": [3.02, 1.44, 3.56], "Ta91": [6.43, 11.18, 10.41], "Ta92": [1.08, 5.91, 8.8], "Ta93": [5.16, 7.96, 2.25], "Ta94": [8.29, 9.75, 1.81], "Ta95": [1.19, 7.81, 2.8], "Ta96": [0.49, 8.29, 6.22], "Ta97": [10.72, 8.1, 11.14], "Ta98": [2.96, 10.22, 8.42], "Ta99": [6.54, 9.98, 7.49], "Ta100": [7.51, 7.32, 9.38], "Ta101": [2.94, 8.55, 11.71], "Ta102": [0.22, 0.26, 10.04], "Ta103": [6.63, 7.31, 5.51], "Ta104": [9.4, 6.22, 4.26], "Co105": [10.33, 2.7, 5.2]}}, "gap_in_hse06_ev": 5.05, "gap_in_r2scan_ev": 3.94, "levels": [{"charges": "0/−1", "above_valence_edge_in_hse06_ev": 2.34, "below_conduction_edge_in_hse06_ev": 2.72, "above_valence_edge_in_r2scan_ev": 0.86}, {"charges": "−1/−2", "above_valence_edge_in_hse06_ev": 1.42, "below_conduction_edge_in_hse06_ev": 3.64, "above_valence_edge_in_r2scan_ev": 1.28}, {"charges": "−2/−3", "above_valence_edge_in_hse06_ev": 2.88, "below_conduction_edge_in_hse06_ev": 2.18, "above_valence_edge_in_r2scan_ev": 2.47}, {"charges": "−3/−4", "above_valence_edge_in_hse06_ev": 4.96, "below_conduction_edge_in_hse06_ev": 0.09, "above_valence_edge_in_r2scan_ev": 4.15, "notes_on_hse06": ["Here a carrier lies mainly on the film's atoms beyond the defect's first neighbours at charge −4, in a trap that the film has anyway or that the defect made."]}, {"charges": "0/−2", "above_valence_edge_in_hse06_ev": 1.88, "below_conduction_edge_in_hse06_ev": 3.18, "above_valence_edge_in_r2scan_ev": 1.07}], "vertical_levels": [{"from_charge": "0", "to_charge": "−1", "above_valence_edge_in_hse06_ev": 3.38, "below_conduction_edge_in_hse06_ev": 1.67}, {"from_charge": "−1", "to_charge": "0", "above_valence_edge_in_hse06_ev": 0.18, "below_conduction_edge_in_hse06_ev": 4.87}, {"from_charge": "−1", "to_charge": "−2", "above_valence_edge_in_hse06_ev": 2.67, "below_conduction_edge_in_hse06_ev": 2.39}, {"from_charge": "−2", "to_charge": "−1", "above_valence_edge_in_hse06_ev": 0.44, "below_conduction_edge_in_hse06_ev": 4.61}, {"from_charge": "−2", "to_charge": "−3", "above_valence_edge_in_hse06_ev": 4.12, "below_conduction_edge_in_hse06_ev": 0.94}, {"from_charge": "−3", "to_charge": "−2", "above_valence_edge_in_hse06_ev": 1.75, "below_conduction_edge_in_hse06_ev": 3.3}], "u_by_charge_in_hse06_ev": {"−2": 1.46}, "states_in_hse06": [{"charge": "0", "unpaired_electrons": 4, "carriers": "on or beside the defect", "lowest_of_the_charges_tried_at_fermi_levels": "below 1.88 eV", "formation_energy_in_r2scan_ev": 9.42, "bonds_of_the_added_Co": "O at 1.78, O at 1.78, O at 1.97, O at 1.98 Å", "new_bonds_between_anions": ["O38–O42 at 1.42 Å"], "atoms_with_most_spin": [{"atom": "Co105", "spin": 3.16}, {"atom": "O26", "spin": 0.26, "from_the_added_atom_angstrom": 1.8, "bonds": "Co at 1.78, Ta at 1.90 Å"}, {"atom": "O1", "spin": 0.23, "from_the_added_atom_angstrom": 1.8, "bonds": "Co at 1.78, Ta at 1.87 Å"}, {"atom": "O42", "spin": 0.11, "from_the_added_atom_angstrom": 2.0, "bonds": "O at 1.42, Co at 1.98, Ta at 2.09 Å"}], "other_minima": [{"uncorrected_energy_over_this_in_hse06_ev": 0.86, "unpaired_electrons": 4}, {"uncorrected_energy_over_this_in_hse06_ev": 1.03, "unpaired_electrons": 4, "carriers": "some trapped elsewhere in the film"}, {"uncorrected_energy_over_this_in_hse06_ev": 1.43, "unpaired_electrons": 4}, {"uncorrected_energy_over_this_in_hse06_ev": 1.45, "unpaired_electrons": 2}, {"uncorrected_energy_over_this_in_hse06_ev": 1.47, "unpaired_electrons": 4}, {"uncorrected_energy_over_this_in_hse06_ev": 1.58, "unpaired_electrons": 2}, {"uncorrected_energy_over_this_in_hse06_ev": 1.69, "unpaired_electrons": 0}], "unpaired_electrons_tried_in_either_method": [0, 2, 4], "starts": {"HSE06": 11, "r²SCAN": 24}, "largest_force_ev_per_angstrom": 0.025, "relaxed_positions_of_atoms_that_moved_over_0.15_angstrom": {"O2": [7.06, 1.2, 3.56], "O9": [7.46, 3.73, 7.23], "O15": [6.29, 9.43, 5.55], "O17": [4.55, 12.29, 4.25], "O19": [7.65, 5.74, 5.41], "O22": [11.01, 4.34, 2.48], "O24": [5.13, 9.94, 3.13], "O25": [5.43, 6.07, 6.35], "O38": [9.69, 4.38, 4.89], "O39": [10.51, 8.93, 7.34], "O42": [9.15, 3.18, 4.35], "O45": [5.43, 7.44, 4.08], "O47": [10.5, 6.75, 5.63], "O48": [8.52, 5.21, 2.59], "O49": [8.81, 2.38, 1.66], "O52": [1.62, 3.32, 1.37], "O68": [6.35, 3.75, 4.34], "O70": [10.7, 0.46, 5.25], "Ta79": [6.15, 10.98, 4.26], "Ta82": [7.53, 2.87, 3.06], "Ta85": [6.2, 4.4, 6.05], "Co105": [10.67, 2.43, 5.38]}}, {"charge": "−1", "unpaired_electrons": 5, "carriers": "on or beside the defect", "formation_energy_in_r2scan_ev": 10.28, "correction_included_in_hse06_ev": 0.18, "bonds_of_the_added_Co": "O at 1.73, O at 1.77, O at 1.79, O at 1.80 Å", "atoms_with_most_spin": [{"atom": "Co105", "spin": 3.35}, {"atom": "O38", "spin": 0.48, "from_the_added_atom_angstrom": 1.7, "bonds": "Co at 1.73, Ta at 1.94 Å"}, {"atom": "O1", "spin": 0.36, "from_the_added_atom_angstrom": 1.8, "bonds": "Co at 1.77, Ta at 1.91 Å"}, {"atom": "O26", "spin": 0.33, "from_the_added_atom_angstrom": 1.8, "bonds": "Co at 1.79, Ta at 1.92 Å"}], "other_minima": [{"uncorrected_energy_over_this_in_hse06_ev": 0.16, "unpaired_electrons": 3}, {"uncorrected_energy_over_this_in_hse06_ev": 0.55, "unpaired_electrons": 1}], "unpaired_electrons_tried_in_either_method": [1, 3, 5], "starts": {"HSE06": 4, "r²SCAN": 28}, "largest_force_ev_per_angstrom": 0.037, "relaxed_positions_of_atoms_that_moved_over_0.15_angstrom": {"O1": [10.04, 2.76, 6.9], "O70": [10.59, 0.39, 5.24], "Co105": [10.27, 3.0, 5.15]}}, {"charge": "−2", "unpaired_electrons": 4, "carriers": "on or beside the defect", "lowest_of_the_charges_tried_at_fermi_levels": "above 1.88 eV and below 2.88 eV", "formation_energy_in_r2scan_ev": 11.55, "correction_included_in_hse06_ev": 0.46, "bonds_of_the_added_Co": "O at 1.79, O at 1.85, O at 1.87, O at 2.06, O at 2.23 Å", "atoms_with_most_spin": [{"atom": "Co105", "spin": 3.18}, {"atom": "O26", "spin": 0.26, "from_the_added_atom_angstrom": 1.8, "bonds": "Co at 1.79, Ta at 1.91 Å"}, {"atom": "O1", "spin": 0.15, "from_the_added_atom_angstrom": 1.9, "bonds": "Ta at 1.83, Co at 1.87 Å"}, {"atom": "O42", "spin": 0.14, "from_the_added_atom_angstrom": 1.8, "bonds": "Ta at 1.83, Co at 1.85 Å"}], "unpaired_electrons_tried_in_either_method": [0, 2, 4], "starts": {"HSE06": 2, "r²SCAN": 15}, "largest_force_ev_per_angstrom": 0.019, "relaxed_positions_of_atoms_that_moved_over_0.15_angstrom": {"O1": [9.95, 2.45, 6.98], "O2": [6.75, 0.8, 3.1], "O9": [7.46, 3.68, 7.13], "O19": [7.48, 5.53, 5.13], "O36": [8.98, 3.13, 9.41], "O38": [9.74, 4.61, 5.6], "O42": [8.86, 2.48, 4.14], "O74": [8.3, 7.66, 4.67], "Ta78": [9.29, 3.96, 7.77], "Ta87": [8.91, 2.24, 11.14], "Ta104": [9.37, 6.08, 4.43]}}, {"charge": "−3", "unpaired_electrons": 3, "carriers": "on or beside the defect", "lowest_of_the_charges_tried_at_fermi_levels": "above 2.88 eV and below 4.96 eV", "formation_energy_in_r2scan_ev": 14.02, "correction_included_in_hse06_ev": 0.87, "bonds_of_the_added_Co": "O at 1.92, O at 1.93, O at 1.94, O at 2.05 Å", "atoms_with_most_spin": [{"atom": "Co105", "spin": 2.72}], "unpaired_electrons_tried_in_either_method": [1, 3], "starts": {"HSE06": 1, "r²SCAN": 11}, "largest_force_ev_per_angstrom": 0.043, "relaxed_positions_of_atoms_that_moved_over_0.15_angstrom": {"O1": [9.96, 2.42, 7.06], "O2": [6.82, 0.79, 3.11], "O3": [1.43, 7.01, 7.38], "O9": [7.44, 3.69, 7.1], "O16": [6.36, 3.62, 1.72], "O19": [7.41, 5.54, 5.06], "O26": [0.72, 3.47, 4.66], "O31": [9.87, 0.71, 10.76], "O36": [8.92, 3.17, 9.39], "O38": [9.62, 4.73, 5.77], "O42": [8.87, 2.57, 4.11], "O48": [8.69, 5.34, 2.72], "O49": [8.67, 2.37, 1.44], "O52": [1.62, 3.26, 1.43], "O68": [6.21, 3.27, 4.32], "O70": [10.64, 0.39, 5.22], "O74": [8.32, 7.67, 4.75], "Ta78": [9.32, 3.97, 7.66], "Ta82": [7.48, 2.5, 2.98], "Ta87": [8.89, 2.3, 11.07], "Ta104": [9.35, 6.1, 4.48], "Co105": [10.46, 2.44, 5.18]}}, {"charge": "−4", "unpaired_electrons": 4, "carriers": "some trapped elsewhere in the film", "lowest_of_the_charges_tried_at_fermi_levels": "above 4.96 eV", "formation_energy_in_r2scan_ev": 18.17, "correction_included_in_hse06_ev": 1.28, "bonds_of_the_added_Co": "O at 1.92, O at 1.93, O at 1.95, O at 2.05 Å", "atoms_with_most_spin": [{"atom": "Co105", "spin": 2.72}, {"atom": "Ta87", "spin": 0.41, "from_the_added_atom_angstrom": 5.9, "bonds": "O at 1.86, O at 1.98, O at 1.99, O at 2.02, O at 2.07, O at 2.21 Å"}, {"atom": "Ta89", "spin": 0.18, "from_the_added_atom_angstrom": 4.6, "bonds": "O at 1.82, O at 1.90, O at 1.99, O at 2.03, O at 2.04, O at 2.33 Å"}], "other_minima": [{"uncorrected_energy_over_this_in_hse06_ev": 0.0, "unpaired_electrons": 2}, {"uncorrected_energy_over_this_in_hse06_ev": 0.21, "unpaired_electrons": 2}], "unpaired_electrons_tried_in_either_method": [0, 2, 4], "starts": {"HSE06": 4, "r²SCAN": 13}, "largest_force_ev_per_angstrom": 0.026, "relaxed_positions_of_atoms_that_moved_over_0.15_angstrom": {"O1": [9.93, 2.43, 7.06], "O2": [6.81, 0.85, 3.07], "O3": [1.43, 7.04, 7.39], "O6": [8.11, 4.43, 11.6], "O9": [7.41, 3.71, 7.1], "O19": [7.42, 5.58, 5.1], "O26": [0.73, 3.43, 4.66], "O28": [10.26, 6.19, 0.35], "O31": [9.87, 0.73, 10.77], "O36": [8.95, 3.26, 9.39], "O38": [9.63, 4.73, 5.74], "O42": [8.82, 2.53, 4.16], "O48": [8.71, 5.29, 2.77], "O49": [8.72, 2.59, 1.49], "O52": [1.66, 3.29, 1.42], "O53": [5.46, 6.88, 8.91], "O54": [4.8, 2.98, 6.61], "O56": [8.29, 5.9, 8.45], "O65": [6.9, 6.55, 10.93], "O70": [10.65, 0.4, 5.22], "O74": [8.3, 7.69, 4.69], "Ta78": [9.31, 4.01, 7.61], "Ta82": [7.46, 2.56, 2.99], "Ta87": [8.92, 2.44, 11.06], "Ta104": [9.35, 6.11, 4.45], "Co105": [10.45, 2.44, 5.18]}}]}